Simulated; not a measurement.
{"formula": "AgCu2TeSe4", "space_group": "I-42m", "property": "orbital make-up of the electronic states", "method": {"name": "r²SCAN+rVV10, with Löwdin's projections of the states", "program": "our DFT code", "known_error": "In our tests on 61 crystals, our DFT code and VASP agreed within 0.05 eV on a centre and 1 point on a share nine times in ten, but another choice of orbitals often changes a share by 10 to 60% of itself, and typically moves a centre by 0.1 eV, or by 0.3 for an early metal's d and 0.7 for a metal's p."}, "notes": ["Our DFT code projects the states on free atoms' orbitals, made orthogonal by Löwdin's method, and our own script averages over energy, so counts and shares are approximate.", "A shell's centre is the mean energy of the middle 80% of its filled states, over all its element's atoms, and its marks are the means around their 10% and 90% points. Its count includes its share of the bonds, so a formally empty shell has one too.", "Energies are from the Fermi level, and states are counted down to −12 eV, or −17 for Te 5s, Te 5p and Se 4p. A shell may have gaps between its marks, so its centre is a mean and needn't be a level. Weight in a distant band can pull a mark far out, and the centre too.", "Densities of states are of both spins, and are converged to about 5%, except beside narrow peaks and in dips. Those at the Fermi level are averaged over about 0.1 eV, so beside a steep edge they take in its tail.", "The rest of the states lies in shells that aren't named, such as most elements' outer s, or in no orbital, as between the atoms. Most metals' empty p shells aren't projected on, so their neighbours' counts and shares take in part of that weight.", "These states are calculated without spin–orbit coupling, which would split Se 4p and Te 5p."], "structure": {"cell": {"a": 5.782, "c": 11.637}, "sites": [["Ag", "2a", 0, 0, 0], ["Cu", "4d", 0, 0.5, 0.25], ["Te", "2b", 0, 0, 0.5], ["Se", "8i", 0.2443, 0.2443, 0.146]], "relaxed_in": "r²SCAN+rVV10", "starting_structure": "a calculated one from the Alexandria database"}, "values": {"filled_shells": {"Ag 4d": {"electrons_per_atom": 9.8, "centre_eV": -3.88, "lower_mark_eV": -4.9, "upper_mark_eV": -2.2}, "Cu 3d": {"electrons_per_atom": 9.7, "centre_eV": -2.53, "lower_mark_eV": -4.1, "upper_mark_eV": -1.2}, "Te 5s": {"electrons_per_atom": 1.9, "centre_eV": -12.22, "lower_mark_eV": -14.9, "upper_mark_eV": -5.4}, "Te 5p": {"electrons_per_atom": 3.4, "centre_eV": null, "lower_mark_eV": null, "upper_mark_eV": -1.6}, "Se 4p": {"electrons_per_atom": 4.6, "centre_eV": -3.5, "lower_mark_eV": -5.7, "upper_mark_eV": -0.6}}, "states_at_the_fermi_level_per_eV_per_atom": 0.63, "mean_states_per_eV_per_atom_in_ranges_from_the_fermi_level": {"−1.5 to 0 eV": 0.67, "−0.3 to 0 eV": 0.54, "0 to 0.3 eV": 0.41, "0 to 1.5 eV": 0.41}, "shares_at_the_fermi_level_percent": {"Se 4p": 67, "Cu 3d": 19, "Te 5s": 6, "Ag 4d": 3, "Te 5p": 2, "the rest": 3}, "states_at_the_fermi_level_per_eV_per_atom_of_its_element": {"Ag 4d": 0.17, "Cu 3d": 0.46, "Te 5s": 0.31, "Te 5p": 0.087, "Se 4p": 0.84}}, "ground_state": {"method": "r²SCAN+rVV10", "program": "our DFT code", "energy_above_hull_meV_per_atom": 92, "magnetic_order": "none"}, "notes_on_the_results": {"notes": ["Part of Te 5p lies far down, among the s bands, which pull its lower mark down to −9.3 eV, and can pull its centre too, which comes out at −4.69 eV, so neither is given as a value.", "Within 1.5 eV of the Fermi level the density of states, per eV and atom and averaged over about 0.1 eV, is highest (1.00) at the lower end of that range. Unaveraged, it is under 0.002, as in a gap or a very light band, from about +0.27 to +0.82 eV."]}, "run_times": {"this_property": ["Our DFT code, r²SCAN+rVV10 single point with density of states (8 atoms, 7×7×7 k-mesh, 13×13×13 k-mesh for the density of states): 23 s on 16 vCPUs (AMD EPYC)."]}}